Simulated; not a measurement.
{"formula": "Ba2CaCu3F14", "space_group": "C2/c", "property": "electric field gradients and quadrupole couplings", "method": {"name": "r²SCAN", "program": "dft", "known_error": "In our tests on 74 crystals, none a known magnet or with a U, 83 quadrupole couplings lay typically 10% from the measured ones, but small ones can be far off, and in four salts with nearly degenerate d orbitals Fe's Mössbauer splittings were mostly 1.6 to 3 times too large."}, "notes": ["The gradients are for atoms at rest. Vzz is the tensor's principal value of largest size. A coupling is the size of eQVzz/h, for the isotope's tabulated quadrupole moment Q (Stone, IAEA, INDC(NDS)-0833, 2021). A site's number counts its element's sites in the structure's order.", "The gradients are those of the magnetic state, whose order, uneven filling of the orbitals or slight distortion can give a site a gradient or an asymmetry that the structure's symmetry forbids. Where it makes a site's atoms differ, the largest is given. An NQR line leaves out the hyperfine field of that order, which would split it.", "The remaining notes are on the crystal's structure and ground state.", "r²SCAN can choose the wrong magnetic order, or give one to a crystal that really has none."], "caution": "Some of these results are doubtful; see the notes after them.", "structure": {"cell": {"a": 13.589, "b": 5.303, "c": 14.627, "beta": 92.18}, "sites": [["Ba", "8f", 0.1947, 0.4489, 0.1183], ["Ca", "4e", 0, 0.9211, 0.25], ["Cu", "4a", 0, 0, 0], ["Cu", "8f", 0.1182, 0.4831, 0.3765], ["F", "8f", 0.0118, 0.4421, 0.6591], ["F", "8f", 0.0593, 0.0514, 0.1158], ["F", "8f", 0.081, 0.2938, 0.4809], ["F", "8f", 0.128, 0.1979, 0.2978], ["F", "8f", 0.1191, 0.2215, 0.9526], ["F", "8f", 0.1602, 0.3037, 0.7792], ["F", "8f", 0.2513, 0.0601, 0.5815]], "relaxed_in": "r²SCAN", "starting_structure": "a calculated one from the Materials Project"}, "values": {"sites": {"Ba": {"Vzz_1e21_V_per_m2": 4.46, "asymmetry": 0.56, "isotope": "137Ba", "quadrupole_coupling_size_MHz": 25.5, "highest_NQR_line_MHz": 13.4}, "Ca": {"Vzz_1e21_V_per_m2": 2.28, "asymmetry": 0.88, "isotope": "43Ca", "quadrupole_coupling_size_MHz": 2.24, "highest_NQR_line_MHz": 0.441}, "Cu1": {"Vzz_1e21_V_per_m2": -15.2, "asymmetry": 0.43, "Vzz_axis": "at 89° to its shortest bond (to F)", "isotope": "63Cu", "quadrupole_coupling_size_MHz": 80.7, "highest_NQR_line_MHz": 41.6}, "Cu2": {"Vzz_1e21_V_per_m2": 2.83, "asymmetry": 0.83, "Vzz_axis": "towards a neighbouring F", "isotope": "63Cu", "quadrupole_coupling_size_MHz": 15.1, "highest_NQR_line_MHz": 8.36}, "F1": {"Vzz_1e21_V_per_m2": 12.1, "asymmetry": 0.32}, "F2": {"Vzz_1e21_V_per_m2": 10.7, "asymmetry": 0.31}, "F3": {"Vzz_1e21_V_per_m2": 14.5, "asymmetry": 0.44}, "F4": {"Vzz_1e21_V_per_m2": 10.3, "asymmetry": 0.11}, "F5": {"Vzz_1e21_V_per_m2": 12.0, "asymmetry": 0.18}, "F6": {"Vzz_1e21_V_per_m2": 10.3, "asymmetry": 0.12}, "F7": {"Vzz_1e21_V_per_m2": 11.2, "asymmetry": 0.16}}}, "ground_state": {"method": "r²SCAN", "program": "dft", "energy_above_hull_meV_per_atom": 0, "magnetic_order": "antiferromagnetic"}, "notes_on_the_results": {"notes": ["By Löwdin's projections, Cu1's d orbitals hold 9.05 electrons, and dxy + dx²−y² − (dxz + dyz)/2 − dz² is −0.52, with z along the axis of Vzz; Cu2's d orbitals hold 8.83 electrons, and dxy + dx²−y² − (dxz + dyz)/2 − dz² is +0.02, with z along the axis of Vzz. These counts move charge from anions to cations, so they compare only between sites with like neighbours, and to about 0.03 electron. A positive imbalance makes Vzz more positive, but uneven p orbitals, which aren't counted, often outweigh it.", "Where the asymmetry is near 1, Vzz's sign and axis say little.", "The remaining notes are on the crystal's structure and ground state.", "Without a U, the gap in r²SCAN of a compound with moments on an open d shell can be several times too narrow."]}, "run_times": {"this_property": ["r²SCAN single point with electric field gradients (80 atoms, 48 k-points, spin-polarised): 12 min on 16 vCPUs (AMD EPYC).", "r²SCAN single point (80 atoms, 48 k-points, spin-polarised): 16 min on 16 vCPUs (AMD EPYC).", "Together these used 7.4 vCPU-hours."]}}